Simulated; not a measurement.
{"material": "amorphous Ti₇₀Zr₃₀ oxide", "family": "amorphous high-κ oxides", "design": {"base": "Ti", "second": "Zr", "second_percent": 30, "third": null, "third_percent": 0, "fourth": null, "fourth_percent": 0, "nitrogen": 0}, "nominal_atomic_percent": {"O": 66.67, "Ti": 23.33, "Zr": 10.0}, "method": "One cell of this glass, which learned potentials quenched from the melt and DFT then relaxed. One cell's values scatter about the glass's. Springs kept the hot anions from pairing. So fast a quench leaves more disorder than a real glass has, and the composition may really crystallise or unmix. VASP then calculated the cells in r²SCAN+rVV10 at one k-point, without spin. A cell counts as relaxed if no force is over 0.15 eV/Å. A learned potential proposes how the ions follow a strain or a field, and directions in which it slides are pinned. That can leave one cell's modulus a fifth too high. The moduli are Voigt's averages, an upper bound. Neighbours are counted within 1.32 times the cation's usual distance to its three nearest anions, and their means are over the cations. The mean bond length averages each kind of bond's median. The formation energy is from the elements' crystals and molecules, whose runs had their own cutoff and k-meshes, with no correction. The electrons' responses are plain r²SCAN's. The spectrum is of independent electrons on a finer mesh, with the empty bands raised by HSE06's shift. Tauc's line is fitted where α is 30,000 to 200,000 per cm, and no gap is given where it ends well below the cells' lowest transitions. The index is at 633 nm, from ε∞ in a finite field, with that spectrum's dispersion.", "check_against_measurements": {"summary": "Against measurements on dense films and bulk glasses of oxides and oxynitrides, this method's mean error, and its root-mean-square error in a change, were: density 1% low and 5% (45 cases); Young's modulus 18% low and 21% (29 cases); index 1% high and 3% (34 cases); dielectric constant κ 3% low and 37% (76 cases); Tauc gap 13% low and 23% (31 cases, and 1 with no value). Over amorphous materials of all sorts, they were 1% high and 2% for 50 bond lengths, and 1% high and 13% for 53 coordination numbers. No formation energy or thermal conductivity was compared.", "properties": {"density": {"bar": "met", "least_change_taken_as_resolved": "12%"}, "Young's modulus": {"bar": "missed, with an error in a change of 21% (23% among films), against a bar of 11% and 64% for predicting no change", "least_change_taken_as_resolved": "26%"}, "refractive index": {"bar": "missed, with an error in a change of 4.1% among films, against a bar of 3.5% and 19% for predicting no change", "least_change_taken_as_resolved": "7%"}, "dielectric constant κ": {"bar": "missed, with an error in a change of 37% (45% among films), against a bar of 15% and 90% for predicting no change", "least_change_taken_as_resolved": "57%"}, "Tauc gap": {"bar": "missed, with an error in a change of 23%, against a bar of 9% and 39% for predicting no change", "least_change_taken_as_resolved": "26%"}, "mean bond length": {"bar": "missed, with an error in a change of 2.7% among films, against a bar of 2% and 22% for predicting no change", "least_change_taken_as_resolved": "4%"}, "mean coordination number": {"bar": "missed, with an error in a change of 13% (15% among films), against a bar of 10% and 69% for predicting no change", "least_change_taken_as_resolved": "17%"}}}, "known_limit": "In the comparison with measurements, five of nine films with much La or Zr had a calculated κ of 1.6 to 1.8 times the measured one, though two of LaLuO₃ had a third too little. So a rise in κ that comes from adding either may not be real.", "atoms_in_the_cell": {"O": 66, "Ti": 23, "Zr": 10}, "density_g_per_cm3": 4.354, "youngs_modulus_gpa": 131.399, "mean_coordination": 6.03, "mean_bond_length_angstrom": 2.014, "formation_energy_ev_per_atom": -3.414, "static_dielectric_constant": 26.09, "refractive_index": 2.322, "tauc_gap_ev": 4.21, "bulk_modulus_gpa": 118.007, "shear_modulus_gpa": 49.984, "electronic_dielectric_constant": 5.112, "hse06_gap_between_levels_at_gamma_ev": 4.1, "failures": [], "structure_from_the_learned_potential": {"cubic_cell_side_angstrom": 10.53, "positions_angstrom": {"O": [[6.086, 5.616, 0.407], [2.466, 8.344, 8.122], [4.96, 8.334, 8.695], [8.818, 5.344, 4.817], [3.333, 10.285, 9.976], [4.24, 6.303, 7.248], [10.037, 2.495, 1.098], [9.192, 10.369, 9.14], [5.37, 9.397, 0.975], [10.484, 6.113, 7.065], [2.131, 0.243, 7.233], [10.161, 3.103, 3.905], [6.078, 6.125, 5.647], [0.054, 8.911, 6.503], [3.214, 2.125, 0.394], [4.59, 8.941, 6.23], [1.841, 9.842, 4.351], [5.526, 0.441, 9.067], [8.0, 2.931, 5.562], [2.867, 4.026, 6.198], [1.772, 6.087, 8.64], [6.727, 8.607, 4.918], [4.074, 4.982, 9.504], [10.368, 7.988, 9.353], [5.712, 1.9, 2.082], [7.312, 9.079, 9.844], [8.167, 4.516, 7.767], [1.815, 3.555, 9.19], [9.695, 0.808, 6.478], [3.534, 7.265, 2.787], [7.223, 9.629, 7.254], [0.857, 0.792, 9.934], [4.269, 1.162, 4.216], [3.963, 4.45, 1.734], [5.54, 3.737, 7.458], [9.677, 9.573, 1.329], [1.889, 9.1, 1.337], [6.932, 0.606, 5.163], [5.524, 3.335, 5.089], [0.88, 7.035, 2.579], [9.348, 5.244, 2.296], [6.598, 6.488, 8.69], [8.206, 7.168, 0.602], [9.686, 10.509, 4.009], [10.161, 5.116, 9.769], [1.145, 5.263, 4.349], [5.839, 2.881, 10.355], [1.397, 1.636, 5.079], [3.503, 0.277, 2.009], [1.502, 4.641, 1.15], [8.175, 2.078, 2.825], [9.798, 2.677, 8.791], [8.235, 7.502, 6.683], [9.6, 7.951, 4.123], [4.155, 5.304, 4.214], [6.86, 4.224, 2.797], [4.875, 0.901, 6.629], [7.786, 1.238, 0.133], [6.479, 6.976, 2.501], [2.64, 3.064, 3.535], [7.47, 1.812, 7.774], [0.164, 3.572, 6.607], [3.882, 7.41, 0.204], [8.063, 4.151, 0.335], [1.035, 0.814, 2.335], [4.729, 9.165, 3.519]], "Ti": [[3.755, 8.838, 1.751], [5.338, 10.187, 4.988], [10.182, 6.265, 3.706], [2.054, 0.363, 0.607], [10.185, 4.343, 0.809], [7.461, 5.715, 1.563], [8.748, 5.792, 6.638], [2.565, 0.989, 3.679], [7.334, 0.101, 8.739], [9.935, 1.58, 2.992], [3.455, 6.792, 8.925], [6.205, 2.092, 6.348], [9.708, 1.39, 10.021], [8.293, 3.683, 3.967], [0.644, 4.516, 8.35], [3.056, 3.927, 0.07], [1.496, 3.531, 5.2], [9.164, 2.445, 7.026], [0.931, 0.006, 6.018], [7.238, 2.64, 1.138], [4.618, 4.819, 6.18], [9.062, 8.694, 10.406], [0.753, 7.698, 7.876]], "Zr": [[3.891, 10.019, 7.971], [5.979, 7.668, 10.449], [0.411, 9.122, 2.854], [4.926, 0.922, 0.417], [5.305, 7.199, 3.991], [2.546, 5.531, 2.782], [6.125, 7.67, 7.054], [8.508, 9.433, 5.543], [4.727, 3.226, 3.27], [6.48, 4.478, 9.165]]}}, "structure_relaxed_by_dft": {"cubic_cell_side_angstrom": 10.539, "positions_angstrom": {"O": [[6.111, 5.6, 0.406], [2.503, 8.339, 8.129], [4.976, 8.328, 8.722], [8.862, 5.341, 4.812], [3.341, 10.278, 9.999], [4.26, 6.303, 7.263], [10.043, 2.486, 1.09], [9.21, 10.352, 9.145], [5.372, 9.418, 0.972], [10.534, 6.15, 7.067], [2.14, 0.231, 7.268], [10.157, 3.062, 3.939], [6.048, 6.122, 5.617], [0.046, 8.932, 6.554], [3.227, 2.125, 0.387], [4.615, 8.946, 6.234], [1.796, 9.868, 4.376], [5.55, 0.416, 9.082], [7.968, 2.966, 5.582], [2.824, 4.084, 6.2], [1.794, 6.103, 8.671], [6.729, 8.609, 4.9], [4.111, 4.961, 9.507], [10.41, 7.998, 9.39], [5.728, 1.928, 2.067], [7.335, 9.072, 9.888], [8.185, 4.507, 7.78], [1.82, 3.544, 9.19], [9.706, 0.839, 6.479], [3.503, 7.301, 2.806], [7.249, 9.594, 7.27], [0.878, 0.775, 9.935], [4.264, 1.168, 4.218], [3.954, 4.458, 1.719], [5.531, 3.748, 7.448], [9.688, 9.606, 1.331], [1.903, 9.123, 1.371], [6.924, 0.608, 5.179], [5.477, 3.338, 5.091], [0.861, 7.051, 2.548], [9.357, 5.211, 2.298], [6.622, 6.503, 8.712], [8.271, 7.151, 0.637], [9.652, 10.521, 4.003], [10.176, 5.11, 9.744], [1.129, 5.254, 4.305], [5.873, 2.87, 10.332], [1.421, 1.649, 5.136], [3.513, 0.303, 2.013], [1.495, 4.645, 1.135], [8.172, 2.112, 2.807], [9.785, 2.634, 8.816], [8.234, 7.458, 6.649], [9.617, 7.961, 4.137], [4.134, 5.309, 4.192], [6.855, 4.267, 2.839], [4.87, 0.909, 6.644], [7.794, 1.21, 0.126], [6.419, 7.029, 2.415], [2.622, 3.055, 3.527], [7.46, 1.796, 7.78], [0.138, 3.608, 6.622], [3.896, 7.392, 0.215], [8.08, 4.158, 0.346], [1.035, 0.826, 2.348], [4.728, 9.189, 3.514]], "Ti": [[3.768, 8.874, 1.774], [5.347, 10.213, 4.99], [10.189, 6.277, 3.679], [2.071, 0.37, 0.612], [10.193, 4.329, 0.782], [7.465, 5.712, 1.577], [8.805, 5.773, 6.641], [2.55, 1.03, 3.693], [7.357, 0.072, 8.749], [9.916, 1.564, 2.984], [3.487, 6.81, 8.944], [6.172, 2.135, 6.385], [9.734, 1.346, 10.042], [8.295, 3.69, 3.982], [0.684, 4.555, 8.343], [3.068, 3.925, 0.045], [1.465, 3.539, 5.209], [9.149, 2.455, 7.061], [0.932, 0.011, 6.059], [7.258, 2.632, 1.101], [4.604, 4.841, 6.148], [9.082, 8.683, 10.437], [0.773, 7.721, 7.902]], "Zr": [[3.914, 10.015, 7.99], [5.996, 7.666, 10.493], [0.412, 9.14, 2.871], [4.939, 0.921, 0.421], [5.292, 7.22, 3.968], [2.532, 5.553, 2.756], [6.129, 7.655, 7.052], [8.506, 9.418, 5.538], [4.719, 3.241, 3.252], [6.481, 4.493, 9.157]]}}, "run_times": ["melt and quench on the learned potential PET-MAD-S 1.6 (with VASP's single points, to correct its pressure), 5 runs (99 to 102 atoms): 5,714 to 7,668 s each on 4 vCPUs (AMD EPYC).", "r²SCAN+rVV10 relaxation in VASP, 6 runs (99 to 102 atoms): 330 to 1,988 s each on 16 vCPUs (AMD EPYC, Intel Xeon).", "r²SCAN response to a field in VASP, 4 runs (99 to 102 atoms): 1,062 to 1,463 s each on 16 vCPUs (AMD EPYC, Intel Xeon).", "r²SCAN+rVV10 force constants in VASP, 4 runs (99 to 102 atoms): 502 to 1,420 s each on 16 vCPUs (AMD EPYC).", "r²SCAN+rVV10 elastic constants in VASP, 6 runs (99 to 102 atoms): 657 to 2,928 s each on 16 vCPUs (AMD EPYC, Intel Xeon).", "HSE06 levels in VASP, 4 runs (99 to 102 atoms): 178 to 358 s each on 16 vCPUs (AMD EPYC, Intel Xeon).", "r²SCAN optical spectrum in VASP, 4 runs (99 to 102 atoms): 709 to 1,083 s each on 16 vCPUs (AMD EPYC, Intel Xeon).", "melt and quench on the learned potential PET-MAD-S 1.6 (99 atoms): 8,247 s on 4 vCPUs (AMD EPYC)."]}